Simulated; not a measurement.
{"formula": "NaScSn2F8", "space_group": "P-1", "property": "Mössbauer parameters", "of": {"nucleus": "119Sn"}, "method": {"name": "r²SCAN+rVV10", "program": "dft", "known_error": "In our tests its isomer shifts missed 27 measured ones by 0.12 mm/s on average, and its splittings were typically a quarter off, and too large for tin(II)."}, "notes": ["The parameters are for atoms at rest. Velocities are for the γ ray of 23.87 keV. The splitting has the sign of eQVzz, for the excited level's tabulated quadrupole moment Q of −132 mb (Stone, IAEA, INDC(NDS)-0833, 2021).", "The isomer shift is against CaSnO₃ or SnO₂, from the density at the nucleus by a straight line that is fitted to the measured shifts of 27 sites. How well it ranks similar crystals hasn't been tested.", "Spin–orbit coupling is left out, which can move the gradients at and beside Sn. In our tests it moved some heavy elements' by next to nothing, and Bi's in Bi₂Se₃ by over half.", "The remaining notes are on the crystal's structure and ground state.", "The gap of a halide in r²SCAN+rVV10 is typically 25 to 35% too narrow, by our tests."], "caution": "The crystal's structure or ground state is in some doubt; see the notes after the results.", "structure": {"cell": {"a": 5.396, "b": 5.428, "c": 7.763, "alpha": 68.37, "beta": 65.52, "gamma": 77.71}, "sites": [["Na", "1a", 0, 0, 0], ["Sc", "1b", 0, 0, 0.5], ["Sn", "2i", 0.4185, 0.4718, 0.8008], ["F", "2i", 0.3477, 0.2038, 0.358], ["F", "2i", 0.0729, -0.1342, 0.7517], ["F", "2i", 0.2337, 0.6826, 0.4292], ["F", "2i", 0.3033, 0.6691, 0.0451]], "relaxed_in": "r²SCAN+rVV10", "starting_structure": "a calculated one from the Alexandria database"}, "values": {"sites": {"Sn": {"isomer_shift_mm_per_s": 3.39, "quadrupole_splitting_mm_per_s": 1.83, "Vzz_1e21_V_per_m2": -22.1, "asymmetry": 0.02, "Vzz_axis": "at 30° to its shortest bond (to F)"}}}, "ground_state": {"method": "r²SCAN+rVV10", "program": "dft", "energy_above_hull_meV_per_atom": 50, "magnetic_order": "none"}, "notes_on_the_results": {"notes": ["By Löwdin's projections, Sn's valence shell holds 1.72 s and 1.13 p electrons, of which the p orbital along the axis of Vzz holds 0.53 electrons, and the two across it 0.30 each on average. These counts move charge from anions to cations, so they compare only between sites with like neighbours, and to about 0.03 electron. In our tests such counts followed large changes of a gradient, but not always those of about 10%. In a few test crystals an s electron was worth about +3.6 mm/s of shift, and a p electron −0.4.", "The remaining notes are on the crystal's structure and ground state.", "The crystal's relaxation moved far from the starting structure.", "The crystal's strongest bonds, judged by their lengths, formed layers before its relaxation, and now form a three-dimensional network."]}, "run_times": {"this_property": ["r²SCAN+rVV10 single point with electric field gradients (12 atoms, 245 k-points): 12 s on 16 vCPUs (Intel Xeon).", "r²SCAN+rVV10 single point (12 atoms, 245 k-points): 25 s on 16 vCPUs (Intel Xeon).", "Together these used 9.9 vCPU-minutes."]}}